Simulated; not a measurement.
{"formula": "RbTlWBr6", "space_group": "P-31c", "property": "magnetic ground state among collinear orders", "method": {"name": "r²SCAN+U+rVV10 (U = 3 eV on W)", "program": "dft", "known_error": "On oxides and halides with a U in our tests, it told rightly whether a magnet has a net moment or is an antiferromagnet in 158 of 184, missed measured ordered moments by 0.3 μB on average, and gave an order to 10 of 11 that really have none. Its competing phases and elements may have used any of our builds. Put on one zero, their energies agreed within 0.13 meV per atom in nine of ten, but about one magnetic run in fifty ended in another state."}, "notes": ["The moments are spins alone, and a site's is that within a sphere whose radius is about 0.4 of its atom's shortest bond. That holds only a third to three quarters of a 4d or 5d ion's spin.", "The values with spin–orbit coupling rest on a further run, with no atom moved and the spins started along c. All the others leave it out.", "The magnetic orders were compared without spin–orbit coupling, which is strong on W, and can change which is lowest."], "caution": "Some of these results are doubtful; see the notes after them.", "structure": {"cell": {"a": 7.915, "c": 12.195}, "sites": [["Rb", "2b", 0, 0, 0], ["Tl", "2c", "1/3", "2/3", 0.25], ["W", "2d", "2/3", "1/3", 0.25], ["Br", "12i", 0.068, 0.4059, 0.6284]], "relaxed_in": "r²SCAN+U+rVV10 (U = 3 eV on W)", "starting_structure": "a calculated one from the Alexandria database"}, "values": {"magnetic_order": "ferromagnetic", "kind_of_order_is_decided_in_this_method": true, "net_moment_μB_per_formula_unit": 2.0, "magnetisation_T": 0.07, "site_moments_μB": {"W": 1.42}, "with_spin_orbit": {"sizes_of_spin_moments_μB": {"W": 1.37}, "net_spin_moment_μB_per_formula_unit": 1.94}, "without_it_on_the_same_k_points": {"sizes_of_spin_moments_μB": {"W": 1.42}, "net_spin_moment_μB_per_formula_unit": 2.0}, "list_of_orders": [{"order": "parallel spins", "energy_meV_per_magnetic_atom": 0}, {"order": "spins opposed in 1/3 of the W–W pairs at 7.62 Å", "energy_meV_per_magnetic_atom": 1.9}, {"order": "spins opposed in all of the W–W pairs at 7.62 Å", "energy_meV_per_magnetic_atom": 2.2}, {"order": "spins opposed in half of the W–W pairs at 7.62 Å", "energy_meV_per_magnetic_atom": 2.4}]}, "ground_state": {"method": "r²SCAN+U+rVV10", "program": "dft", "energy_above_hull_meV_per_atom": 97}, "notes_on_the_results": {"notes": ["By their coarse meshes of k-points, the list's energies can be several meV off.", "This is the lowest state found from 11 collinear starts. The list's distances and energies, per W, are from rougher runs with fewer k-points, on the structure relaxed from parallel spins. With the full k-points, and relaxed only where that promised a gain, the best other state lies 2.0 meV per W higher. The list leaves out further states, from +2.8 up.", "The electrons with a U may settle in several states, and this is the lowest that a search found in this cell.", "The gap in r²SCAN+U+rVV10 may be too narrow, but a U on Mo or W can also open a gap in a crystal that is really a metal."]}}